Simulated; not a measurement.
{"formula": "ZnInGaTe3S", "space_group": "P1", "property": "surface energy and band edges", "of": {"face": "(1 0 -1)", "terminations": ["Te, with Zn at 0.70 Å beneath it as cut", "Te, with In at 0.74 Å beneath it as cut"]}, "method": {"name": "r²SCAN+rVV10 on a slab", "program": "dft"}, "notes": ["The cut breaks 2.6 In–Te (2.79 Å) and 2.6 Zn–Te (2.65 Å) bonds per nm², for the two new faces together.", "The slab's two sides differ, so its energy and stress are their means, and any pair of numbers is in the order of the terminations.", "The slab is bare and stoichiometric. A learned potential (PET-OMat) chose its cut.", "The values leave out spin–orbit coupling.", "The remaining notes are on the crystal's structure and ground state.", "The gap in r²SCAN+rVV10 is typically 20 to 30% too narrow, by our tests.", "With spin–orbit coupling a gap in r²SCAN+rVV10 is usually too narrow, so it needn't be nearer the real one than the gap without."], "caution": "Some of these results are doubtful; see the notes after them.", "structure": {"cell": {"a": 5.995, "b": 6.001, "c": 7.109, "alpha": 113.42, "beta": 114.85, "gamma": 91.76}, "sites": [["Zn", "1a", 0, 0, 0], ["In", "1a", 0.4643, 0.4659, 0.9935], ["Ga", "1a", 0.6971, 0.2379, 0.473], ["Te", "1a", 0.0894, 0.6189, 0.7099], ["Te", "1a", 0.581, 0.062, 0.7119], ["Te", "1a", 0.8795, 0.8778, 0.2706], ["S", "1a", 0.3517, 0.3422, 0.2478]], "relaxed_in": "r²SCAN+rVV10", "starting_structure": "a calculated one from the Open Quantum Materials Database", "slab": {"atoms": 28, "thickness_A": 21.4, "surface_cell": {"a": 6.0, "b": 7.12, "gamma": 115.0}}}, "values": {"mean_surface_energy_J_per_m2": null, "ionisation_energy_eV": null, "electron_affinity_eV": null}, "ground_state": {"method": "r²SCAN+rVV10", "program": "dft", "energy_above_hull_meV_per_atom": 39, "magnetic_order": "none"}, "notes_on_the_results": {"notes": ["As cut, the slab has an electric field inside, from a polar cut or from charge that passes between its sides, and it wasn't relaxed. Another termination of this face needn't have one. Such a field tilts a slab's levels, and makes its energy depend on its thickness. So its figures are unreliable, and none is given as a value."], "on_the_method": {"known_error": "None applies, since it gives no value."}}, "run_times": {"this_property": ["The learned potential PET-OMat, first guess at the structure, which DFT may not use (7 atoms): 13 s on 4 vCPUs (Intel Xeon).", "The learned potential PET-OMat, screening and relaxations of candidate slabs, 6 runs (at most 128 atoms): from 55 s (1 face) to 3.3 min (13 faces) on 16 vCPUs (AMD EPYC), summing to 9.3 min.", "r²SCAN+rVV10 single point, 36 runs: from 8 s (14 atoms, 40 k-points) to 3.8 min (56 atoms, 50 k-points, cell with vacuum) on 16 vCPUs (AMD EPYC), summing to 38 min.", "r²SCAN+rVV10 single point, 5 runs (7 atoms): from 10 s to 15 s (both of those: 60 k-points) on 4 vCPUs, summing to 61 s.", "r²SCAN+rVV10 relaxation in a fixed cell, 2 runs (6 k-points, cell with vacuum): 52 s (42 atoms, 7 steps) and 1.7 min (56 atoms, 9 steps) on 16 vCPUs (AMD EPYC).", "r²SCAN+rVV10 single point with band energies (56 atoms, 8 k-points, bands at 17 k-points, cell with vacuum): 1.9 min on 16 vCPUs (AMD EPYC).", "r²SCAN+rVV10 single point with band energies, 2 runs (7 atoms, bands at 1 k-point): 12 s (45 k-points) and 21 s (100 k-points) on 4 vCPUs (AMD EPYC).", "HSE06 single point with band energies (7 atoms, 100 k-points, bands at 4 k-points): 26 s on 16 vCPUs (AMD EPYC).", "HSE06 single point (42 atoms, 4 k-points, cell with vacuum): 1.9 min on 16 vCPUs (AMD EPYC).", "Together these used 15 vCPU-hours.", "These runs were for 11 cuts of its faces together."]}}